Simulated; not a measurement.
{"formula": "W2TeS3", "space_group": "P-6m2", "property": "refractive index and optical absorption", "method": {"name": "r²SCAN+rVV10 by independent particles, moved to HSE06's gap, without excitons, local fields, phonons or spin–orbit coupling", "program": "dft", "known_error": "In our tests on 54 crystals with direct gaps over 1.2 eV, it missed the refractive index measured below the gap by 3% on average, while Abbe numbers were about a quarter too high, and absorption near the edge was often only half the measured."}, "notes": ["Local fields would lower the index and the absorption most for light polarised perpendicular to its layers. In our tests on four layered semiconductors, that index less the one within the layers was 0.2 to 0.6 too high, so a large birefringence may be half the real one, and a small one many times too small or of the wrong sign. If p, d or f levels of W and Te form a band edge, spin–orbit coupling mixes them, which can brighten a weak or forbidden transition, though not one that parity forbids, and can shrink the spread between polarisations."], "caution": "Some of these results are doubtful; see the notes after them.", "values": {"refractive_index_at_long_wavelengths": 3.66, "electronic_permittivity": 13.4, "refractive_index_at_589_nm": 3.86, "refractive_index_at_589_nm_by_polarisation": {"across c": 4.09, "along c": 3.38}, "birefringence_at_long_wavelengths": 0.851, "birefringence_at_589_nm": 0.714, "abbe_number": null, "onset_of_direct_absorption_at_1_per_μm_eV": 1.1, "onset_above_band_gap_eV": 0.85, "onset_of_direct_absorption_at_10_per_μm_eV": 1.73, "direct_absorption_at_589_nm_per_μm": 18, "efficiency_of_an_ideal_solar_cell_0.5_μm_thick_by_direct_absorption_percent": 1.6}, "structure": {"cell": {"a": 3.251, "c": 25.922}, "sites": [["W", "1a", 0, 0, 0], ["W", "1b", 0, 0, 0.5], ["W", "2h", "1/3", "2/3", 0.2385], ["Te", "2h", "1/3", "2/3", 0.4259], ["S", "2g", 0, 0, 0.1793], ["S", "2g", 0, 0, 0.2978], ["S", "2h", "1/3", "2/3", 0.0593]], "relaxed_in": "r²SCAN+rVV10", "starting_structure": "a calculated one from the Alexandria database"}, "ground_state": {"method": "r²SCAN+rVV10", "program": "dft", "energy_above_hull_meV_per_atom": 74, "magnetic_order": "none"}, "notes_on_the_results": {"notes": ["Every transition is moved up by 0.20 eV, which makes the least direct gap 0.69 eV, as in HSE06. The band gap in HSE06 is 0.25 eV, and without phonons nothing is absorbed between the two.", "The transition across r²SCAN+rVV10's least direct gap, at K, is forbidden or nearly so: its Kane energy 2|p|²/m is under 0.01 eV. The first transition at that point whose mean Kane energy is 1 eV or more lies 1.20 eV higher.", "Direct absorption that is under 1 per μm, but can still matter in a thick piece, begins at the least direct gap of 0.69 eV.", "Some polarisation reaches 1 per μm at 1.09 eV, and at 1.33 eV all of them do, a spread of 0.24 eV. By axis, it is first reached at 1.09 eV across c and 1.33 eV along c.", "Up to 8 eV, the mean ε₂, smoothed by 0.1 eV, has peaks of 14 at 3.2 eV and 14 at 5.2 eV.", "Light of 589 nm lies above the direct gap, so the index there is the real part of a complex one, which we haven't tested and which can change fast with the wavelength. The mean index doesn't rise from 656 nm to 486, where it is 4.36 and 4.17, so it has no Abbe number.", "Sunlight (AM1.5G) offers 69.0 mA/cm² above the band gap of 0.25 eV, of which a film 500 nm thick on a mirror, with no reflection at its front, absorbs 44.6 by direct transitions. With only the radiative loss of a perfect absorber with that gap, a film's efficiency would be 1.6%. With so indirect a gap a real film also absorbs with a phonon's help, as silicon does, and could be far more efficient.", "Spin–orbit coupling, which is left out, narrows the least direct gap by 0.25 eV, and may move the onsets by as much. A solar cell's efficiency could be far from this one.", "The onsets share the error of HSE06's gap. In our tests on 27 semiconductors to which it gave under 1 eV, HSE06 missed the measured gap by 0.2 eV on average.", "The remaining notes are on the crystal's structure and ground state.", "Learned potentials relaxed some other structures of this formula and put them higher, and DFT didn't calculate them, so one may still be lower.", "In r²SCAN+rVV10, a gap as narrow as this crystal's is often half the real one, or less.", "Spin–orbit coupling takes the ground state's density of states at the Fermi level from 0.00 to 0.02 per eV per atom."]}, "run_times": {"this_property": ["HSE06 single point with band energies, 2 runs (12 atoms, 128 k-points, bands at 3 k-points): 52 to 74 s each on 16 vCPUs (AMD EPYC).", "HSE06 single point (12 atoms, 128 k-points): 28 s on 16 vCPUs (AMD EPYC).", "r²SCAN+rVV10 single point with independent-particle optics (12 atoms, 338 k-points, 129 bands, k·p interpolation between the k-points): 1.9 min on 4 vCPUs (AMD EPYC).", "r²SCAN+rVV10 single point with independent-particle optics (12 atoms, 338 k-points, 1 k-point for the optics, 35 empty bands): 66 s on 4 vCPUs (AMD EPYC).", "Together these used 53 vCPU-minutes."]}}